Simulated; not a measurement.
{"formula": "RuPdSb6", "space_group": "C2/m", "property": "Bader charges", "method": {"name": "r²SCAN+rVV10, with Bader's analysis of the density", "program": "our DFT code", "known_error": "In our tests on over 100 crystals, our DFT code's and VASP's mean charges of an element differed by 0.01 e in the median, and by about 0.3 e at most, in perchlorates, where our DFT code's match a calculation with all the electrons."}, "notes": ["A Bader charge is not an oxidation state: in a salt it's usually smaller, and in an alloy it also counts how the atoms share the space.", "Our own script averages the atoms' charges, and gives any maximum of the density on a bond between two like atoms of a non-metal or metalloid to those atoms.", "Electrons between the atoms, as in an electride, count as an atom's unless the density has a maximum there.", "The values leave out spin–orbit coupling."], "caution": "The crystal's structure or ground state is in some doubt; see the notes after the results.", "structure": {"cell": {"a": 13.205, "b": 9.329, "c": 9.325, "beta": 135.01}, "sites": [["Ru", "4e", 0.25, 0.25, 0], ["Pd", "4f", 0.25, 0.25, 0.5], ["Sb", "4i", 0.1519, 0, 0.3044], ["Sb", "4i", 0.168, 0, 0.0129], ["Sb", "8j", 0.0045, 0.3459, 0.8452], ["Sb", "8j", 0.1535, 0.1594, 0.6578]], "relaxed_in": "r²SCAN+rVV10", "starting_structure": "a calculated one from the Alexandria database"}, "values": {"mean_charges_e": {"Ru": -0.5, "Pd": -0.55, "Sb": 0.18}, "mean_basin_volumes_Å3": {"Ru": 19.5, "Pd": 20.2, "Sb": 27.0}}, "ground_state": {"method": "r²SCAN+rVV10", "program": "our DFT code", "energy_above_hull_meV_per_atom": 0, "magnetic_order": "none"}, "notes_on_the_results": {"notes": ["The remaining notes are on the crystal's structure and ground state.", "The ground state's bands, in r²SCAN+rVV10, touch or overlap only slightly, and that functional can close a real gap."]}, "run_times": {"this_property": ["Our DFT code, r²SCAN+rVV10 single point with Bader charges (16 atoms, 6×6×6 k-mesh): 34 s on 16 vCPUs (AMD EPYC)."]}}